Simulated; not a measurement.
{"formula": "Mg2V2O7", "space_group": "P-1", "property": "point defect", "of": {"defect": "Mn on Mg's site", "site": ["Mg", "2i", 0.012, 0.2896, 0.084]}, "method": {"name": "r²SCAN supercell at one k-point, searched from several starting structures in PBEsol, corrected for its size, and set against HSE06's band edges", "program": "VASP 6.6.1, with our DFT code for the band edges and the permittivity, and pydefect 0.10.1 for the correction", "known_error": "Twenty-nine levels of Ti to Cu, nearly all in tetrahedral semiconductors, were 0.2 eV from measured ones on average, but both in gaps of over 3.5 eV were 0.8 too high; formation energies were 0.5 eV off for Schottky and Frenkel pairs, nearly all in halides, and a like calculation of neutral oxygen vacancies was 0.8 eV off."}, "notes": ["Only the nearest neighbours are listed, so longer bonds may be left out. An element's sites are numbered in the order in which the structure lists them.", "The remaining notes are on the crystal's structure and ground state.", "A real form can lie above another if it is made at high pressure or temperature. DFT can also misrank two forms, as r²SCAN puts rutile above anatase, and hcp Co above bcc.", "In our tests on thirteen oxides of pentavalent V, the gap in r²SCAN was from 13% narrower than the measured one to 30% wider, and more often wider."], "caution": "Some of these results are doubtful; see the notes after them.", "structure": {"cell": {"a": 4.93, "b": 5.407, "c": 10.593, "alpha": 101.01, "beta": 102.38, "gamma": 98.56}, "sites": [["Mg", "2i", 0.012, 0.2896, 0.084], ["Mg", "2i", 0.0738, 0.2869, 0.5832], ["V", "2i", 0.3575, 0.2905, 0.8634], ["V", "2i", 0.4621, 0.1524, 0.3598], ["O", "2i", 0.1325, 0.4599, 0.7863], ["O", "2i", 0.1925, 0.0784, 0.933], ["O", "2i", 0.2095, 0.0543, 0.4379], ["O", "2i", 0.2642, 0.6147, 0.5402], ["O", "2i", 0.2929, 0.5813, 0.0449], ["O", "2i", 0.317, 0.2636, 0.2345], ["O", "2i", 0.3981, 0.1193, 0.7096]], "relaxed_in": "r²SCAN", "starting_structure": "a measured one from the Crystallography Open Database"}, "values": {"stable_charges": null, "transition_levels": null, "formation_energy_with_fermi_level_at_valence_band_top_eV": null, "formation_energy_with_fermi_level_in_mid_gap_eV": null}, "ground_state": {"method": "r²SCAN", "program": "our DFT code", "energy_above_hull_meV_per_atom": 9, "magnetic_order": "none"}, "notes_on_the_results": {"notes": ["Charges from +3 to −3 were calculated, in a supercell of 88 atoms whose images lie 10.5 Å apart. There, at one mean-value k-point, away from Γ, VASP relaxed 141 defect structures with PBEsol, and then, with r²SCAN, the best at each charge that the defect held. A relaxation stops, often at its first step in the second functional, once it is predicted to gain under 4 meV more in the first or 8 meV in the second, and that gain is counted. One that runs out of steps may have up to 50 meV left. The size correction (after Kumagai and Oba) uses a static permittivity of 7.6 to 18.7 by axis. Each of two sites of Mg had its own search through the charges. The numbers here are for the site Mg1, on which the defect costs least in PBEsol at a charge of +3.", "The band edges are HSE06's, by our DFT code, 4.3 eV apart. Aligned by the mean electrostatic potential, HSE06's valence-band top lies 0.70 eV below r²SCAN's, and its conduction-band bottom 0.55 eV above r²SCAN's, whose gap is 3.07 eV with the supercell's settings. Unless it is said below, a deep level stays put while those edges move, so its depth changes by that edge's shift.", "The defect's levels aren't settled, since at a charge of −3 a run didn't finish or didn't settle.", "The study goes on without counting those runs of the defect, so none of the numbers below is settled. As the Fermi level rises through the gap, the defect's charge goes from +2 to +1, then 0, then −1. (+2/+1) lies 1.88 eV above the valence-band top and 2.44 eV below the conduction-band bottom. (+1/0) lies 2.52 eV above the valence-band top and 1.80 eV below the conduction-band bottom. (0/−1) lies 4.22 eV above the valence-band top and 0.10 eV below the conduction-band bottom.", "At a charge of +2, with three unpaired electrons and 93% of the atoms' spin on one Mn, it has 6 O at 1.82 to 1.98 Å, where Mg had 6 O at 1.99 to 2.21 Å. At a charge of +1, with four unpaired electrons and 90% of the atoms' spin on one Mn, it has 6 O at 1.84 to 2.20 Å, where Mg had 6 O at 1.99 to 2.21 Å. At a charge of 0, with five unpaired electrons and 83% of the atoms' spin on one Mn, it has 6 O at 1.96 to 2.17 Å, where Mg had 6 O at 1.99 to 2.21 Å. At a charge of −1, with two unpaired electrons and 60% of the atoms' spin on one Mn, it has 6 O at 1.86 to 2.25 Å, where Mg had 6 O at 1.99 to 2.21 Å.", "Formation energy, not settled: −0.46 eV with the Fermi level in mid-gap (−4.50 eV at the valence-band top and −0.20 eV at the conduction-band bottom), under the conditions of growth that favour the defect most, with chemical potentials, counted from the elements at 0 K, of −2.51 eV for Mn and −4.45 eV for Mg, in equilibrium with solid Mn₂V₂O₇. Where the energy is below zero, the defect would form until it had moved the Fermi level.", "At a charge of +2 the defect can capture an electron from the conduction-band bottom, which frees 2.44 eV. Its luminescence isn't settled, since its levels aren't, so these numbers are only for information. The atoms then move, by 2.6 amu^½ Å in mass-weighted distance, and give 0.92 eV to phonons, so the emission peaks at 1.52 eV. Of that relaxation, 0.28 eV is the correction for the cell's size, mostly for the ions' polarisation beyond it. The motion and its forces are only those within the cell. By the forces that set off that motion, the phonons' mean energy is 60 meV, and so the Huang–Rhys factor is 15. That makes the band 0.55 eV wide at half its height in the cold, and 0.61 eV at 300 K. The two states' parabolas cross 0.63 eV up, which is the classical barrier to capture without light. Any error in HSE06's gap passes into these energies.", "At a charge of −3 at least one starting structure didn't settle, or rearranged the whole cell, and is left out. Where Mn has a partly filled d or f shell, its levels are less sure, since r²SCAN misplaces such a shell. At a charge of −1 a state with four unpaired electrons lay lowest in PBEsol, but had some of its charge in a band. So the one that was kept, with two unpaired electrons, may be an excited state, and that charge more stable than it seems. (0/−1) lies inside r²SCAN's own conduction band, and is in the gap only if it really stays put while that edge moves to HSE06's.", "The levels on the other site are only for information, and are from r²SCAN's energies, counted from HSE06's valence-band top. On Mg2 it costs 0.12 eV more in mid-gap, and has (+3/+2) at 0.07 eV; (+2/+1) at 1.96 eV; (+1/0) at 2.44 eV.", "The remaining notes are on the crystal's structure and ground state.", "The crystal lies 9 meV per atom above another structure of this formula, a measured one (COD 9009746) in space group P2_1/c."]}, "run_times": {"this_property": ["Our DFT code, r²SCAN single point (22 atoms, 40 k-points): 23 s on 4 vCPUs (Intel Xeon).", "Our DFT code, HSE06 single point with band energies (22 atoms, 24 k-points, bands at 5 k-points): 97 s on 16 vCPUs (AMD EPYC).", "Our DFT code, r²SCAN single point with band energies (22 atoms, 84 k-points, bands at 4 k-points): 7 s on 16 vCPUs (AMD EPYC).", "Our DFT code, r²SCAN DFPT Γ-point phonons, permittivity and Born charges with their ground state (22 atoms, 40 k-points, further k-points of its own for the field's response): 5 s on one H100 GPU.", "pydefect, finite-size charge corrections, 148 runs: 2 to 4 s each on 4 vCPUs, summing to 5.8 min.", "Its runs, timed or not, include those on the perfect crystal, and any on an element, but not those behind its hull of competing phases."]}}